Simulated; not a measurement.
{"formula": "Sc6SbP2Se3", "space_group": "C2/m", "property": "electric field gradients and quadrupole couplings", "method": {"name": "r²SCAN", "program": "dft", "known_error": "In our tests on 74 crystals, 83 quadrupole couplings of various elements lay typically 10% from the measured ones, and within 25% four times in five, though small ones can be far off."}, "notes": ["The gradients are for atoms at rest. Vzz is the tensor's principal value of largest size. A coupling is the size of eQVzz/h, for the isotope's tabulated quadrupole moment Q (Stone, IAEA, INDC(NDS)-0833, 2021). A site's number counts its element's sites in the structure's order.", "Spin–orbit coupling is left out, which can move the gradients at and beside Sb. In our tests it moved some heavy elements' by next to nothing, and Bi's in Bi₂Se₃ by over half."], "caution": "Some of these results are doubtful; see the notes after them.", "structure": {"cell": {"a": 16.967, "b": 3.856, "c": 7.832, "beta": 103.49}, "sites": [["Sc", "4i", 0.1732, 0, 0.1129], ["Sc", "4i", 0.1744, 0, 0.5722], ["Sc", "4i", 0.4899, 0, 0.7339], ["Sb", "2a", 0, 0, 0], ["P", "4i", 0.3318, 0, 0.6619], ["Se", "2c", 0, 0, 0.5], ["Se", "4i", 0.3363, 0, 0.1657]], "relaxed_in": "r²SCAN", "starting_structure": "a calculated one from the Alexandria database"}, "values": {"sites": {"Sc1": {"Vzz_1e21_V_per_m2": -0.75, "asymmetry": 0.4, "isotope": "45Sc", "quadrupole_coupling_size_MHz": 3.98, "highest_NQR_line_MHz": 0.839}, "Sc2": {"Vzz_1e21_V_per_m2": 0.33, "asymmetry": 0.93, "isotope": "45Sc", "quadrupole_coupling_size_MHz": 1.73, "highest_NQR_line_MHz": 0.337}, "Sc3": {"Vzz_1e21_V_per_m2": 0.66, "asymmetry": 0.19, "isotope": "45Sc", "quadrupole_coupling_size_MHz": 3.5, "highest_NQR_line_MHz": 0.747}, "Sb": {"Vzz_1e21_V_per_m2": -1.55, "asymmetry": 0.09, "Vzz_axis": "at 43° to its shortest bond (to Sc)", "isotope": "121Sb", "quadrupole_coupling_size_MHz": 20.3, "highest_NQR_line_MHz": 6.08}, "P": {"Vzz_1e21_V_per_m2": -0.4, "asymmetry": 0.38}, "Se1": {"Vzz_1e21_V_per_m2": 2.89, "asymmetry": 0.8}, "Se2": {"Vzz_1e21_V_per_m2": 2.03, "asymmetry": 0.64}}}, "ground_state": {"method": "r²SCAN", "program": "dft", "energy_above_hull_meV_per_atom": 39, "magnetic_order": "none"}, "notes_on_the_results": {"notes": ["By Löwdin's projections, Sb's p orbital along the axis of Vzz holds 1.37 electrons, and the two across it 1.36 each on average. These counts move charge from anions to cations, so they compare only between sites with like neighbours, and to about 0.03 electron. In our tests an imbalance of under 0.2 electron followed the gradient poorly.", "At Sc1, Sc2, Sc3, P, Se1 and Se2, a coarser mesh of k-points may change the gradient by up to a quarter, or by 0.04 × 10²¹ V/m² where it is small.", "Where the asymmetry is near 1, Vzz's sign and axis say little."]}, "run_times": {"this_property": ["r²SCAN single point with electric field gradients, 2 runs (12 atoms): 17 s (405 k-points) and 28 s (864 k-points) on 16 vCPUs (AMD EPYC).", "r²SCAN single point (12 atoms, 405 k-points): 19 s on 16 vCPUs (AMD EPYC).", "Together these used 17 vCPU-minutes."]}}